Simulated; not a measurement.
{"fragment": "H2O", "formula": "H2O", "covered_by": "Cl*, 6 in the cell, or 5.3 a nm²", "face": "Mo(110)", "about": "Part of a network of reactions for the thermal atomic layer deposition of Mo on itself. The slab was cut from the crystal at rev-vdW-DF2's lattice (a = 3.149 Å), and is 6.7 Å thick, with its lowest 50% of atoms held. In rev-vdW-DF2's tests of this slab with Cl, CO and an adatom, a finer k-mesh than the energies' moved an energy of adsorption by up to 0.03 eV (1.5%), a wider cell (where the site was the same) by 0.02 eV (0.8%), and more held layers by 0.02 eV (0.9%), where the percentages are of those energies' mean size. ", "method": "Plane-wave PAW DFT in our DFT code. rev-vdW-DF2 made the structures and vibrations, from starts that learned potentials proposed, and r²SCAN+rVV10, optB88-vdW and RPBE are single points on those structures. optB88-vdW is close kin to rev-vdW-DF2, so their agreement shows little. RPBE has no dispersion, so it binds large fragments too weakly, to the slab and to each other. A star marks what is adsorbed. Energies are electronic, with no zero-point energy unless they say so. PET-MAD ran with D3 dispersion. The slab is Mo64, with its lowest 32 atoms held, in a cell of 1.12 nm² by 22.5 Å, with a dipole correction. Its k-mesh is 2×2 shifted for structures and 3×3 for energies, which are extrapolated from a Gaussian smearing of 0.2 eV. Each energy had a search for lower electronic states. rev-vdW-DF2's also tested for a magnet, and the other methods have spin only where it found one. In a bond or a structure the slab's atoms are marked (s) and the layer's (l), and z is from the slab's highest atom under the layer alone. Atoms count as bonded within 1.22 times the sum of their covalent radii plus 0.1 Å, and hollows of different stacking aren't told apart. Wavenumbers are with the slab held still, so by the reduced mass the stretch of a bond to one of its atoms is too low, by up to about half where that atom is much the lighter. The layer is held still too, so the stretch of a heavy atom's bond to one of its light atoms can be several times too low. The layer's copies are spectators, and whatever the equation names is added to them. Every structure has that same count, which stay whole on the slab but are arranged anew, and its energy is taken against the layer alone, as its own search arranged it, which needn't be the lowest way. What is added can squeeze the spectators into the rest of a small cell, which can cost more than on a wide face at this coverage. Only a metal atom that is added, bare or in a complex, may bond to spectators, and not if one of its ligands is their like. Any other bond to one counts as another species, and so as another step. Whether such a layer would form, or last at a process's temperature, isn't tested here.", "the_layer_alone_in_rev-vdW-DF2": {"copies_by_their_bonds": {"Cl to 3 Mo": 6}}, "known_errors": ["Against 9 binding energies of H, O and small molecules on Ru, Rh and Ir, derived from measurements, the mean absolute error was 0.33 eV (29% of the mean size) in rev-vdW-DF2, 0.49 (43%) in r²SCAN+rVV10, 0.33 (29%) in optB88-vdW and 0.29 (25%) in RPBE. In rev-vdW-DF2, all of them were too strong. RPBE's error is mostly that of NH₃ and two alkanes, which it binds too weakly or not at all. In rev-vdW-DF2, 7 differences between them of over 0.2 eV (0.61 on average) were 25% off, and 100% had the right sign. So rev-vdW-DF2 missed our pass mark (0.2 eV and 25%, with differences under 50% off and 85% right in sign). Trends between faces are barely tested. No measured case had a halogen, a precursor or a large ligand, or was on Mo or a compound.", "That check is of clean faces. Among spectators only two values were checked, water's binding among O on Ru and CO's barrier to burning among O on Rh (with 0.44 of a layer, against the measured 0.5), and the mean absolute error was 0.18 eV (20% of the mean size) in rev-vdW-DF2, 0.33 (37%) in r²SCAN+rVV10, 0.18 (21%) in optB88-vdW and 0.27 (30%) in RPBE. These are too few for a pass.", "A lower arrangement may exist. A fragment that is no step's reactant has seldom had such a start.", "Of 161 random states and tops on covered faces, a search twice as long from another seed found one lower by over 0.1 eV for 29 (18%), by 1.12 eV at most, and only a higher one for 25. It found one for 1 of the 2 that had none.", "In 14 random cases with no spin in the narrower cells, VASP's r²SCAN+rVV10 gave the saddles' heights over their two ends within 0.008 eV of this program's on average (1.0% of their mean size), and 0.04 eV at worst."], "search": "The learned potential PET-MAD relaxed 72 starts, and then 32 changes to the lowest. Another learned potential relaxed the lowest again. DFT relaxed 4 of the proposed structures.", "reaction": "H2O(g) → H2O*", "its_energy_eV": {"covered": {"rev-vdW-DF2": -0.6, "r²SCAN+rVV10": -0.73, "optB88-vdW": -0.65, "RPBE": -0.09, "range": "0.64 eV, 124% of their mean size (0.13 eV without RPBE)", "signs": "agree"}, "clean": {"rev-vdW-DF2": -0.68, "r²SCAN+rVV10": -0.79, "optB88-vdW": -0.69, "RPBE": -0.29}}, "rise_from_the_clean_face_eV": {"rev-vdW-DF2": 0.08, "r²SCAN+rVV10": 0.07, "optB88-vdW": 0.04, "RPBE": 0.2, "range": "0.16 eV, of values near zero (0.04 eV without RPBE)", "signs": "agree"}, "in_rev-vdW-DF2": {"bonded": "O to 1 Mo", "bonded_on_the_clean_face": "O to 1 Mo", "bonds_to_the_slab_Å": {"O1–Mo(s)": [2.27]}, "own_bonds_Å": {"O1–H2": 0.98, "O1–H3": 0.98}, "bader_charge_e": 0.02, "bader_charges_e": {"O1": -1.15, "H2": 0.58, "H3": 0.58}, "work_function_eV": {"the_layer_alone": 4.61, "with_it": 4.36}, "wavenumbers_cm-1": "159 180 275 308 519 654 1529 3449 3527", "to_the_nearest_spectators_Å": ["H2–Cl(l) 2.31", "H3–Cl(l) 2.31", "O1–Cl(l) 3.07"], "structure_Å": "O1 0.00 0.00 2.19; H2 0.84 0.38 2.53; H3 -0.08 -0.92 2.53; Mo(s) -0.03 0.02 -0.07; Cl(l) 2.71 1.60 1.94; Cl(l) -0.61 -3.09 1.94; Cl(l) -2.49 1.76 1.81"}, "run_times": ["a search for a fragment's layers with the learned potential PET-MAD (80 atoms): 1,005 s on 16 vCPUs (AMD EPYC).", "anneals by molecular dynamics, and relaxations with a learned potential, and not DFT (70 atoms): 75 s on one shared H100.", "relaxations with a learned potential, and not DFT, 2 runs (70 to 73 atoms): 1 to 3 s each on one shared H100.", "rev-vdW-DF2 relaxation of a slab in our DFT code, 8 runs (70 to 73 atoms): 36 to 361 s each on 16 vCPUs (AMD EPYC, Intel Xeon).", "rev-vdW-DF2 single point on a slab in our DFT code, with a search for lower electronic states, 3 runs (70 to 73 atoms): 20 to 338 s each on 16 vCPUs (AMD EPYC).", "a search for a fragment's poses with the learned potential PET-MAD (67 atoms): 46 s on 16 vCPUs (AMD EPYC).", "a search for a fragment's poses among spectators with the learned potential PET-MAD (73 atoms): 290 s on 16 vCPUs (Intel Xeon).", "r²SCAN+rVV10 single point on a slab in our DFT code, with a search for lower electronic states, 2 runs (70 to 73 atoms): 107 to 146 s each on 16 vCPUs (AMD EPYC).", "optB88-vdW single point on a slab in our DFT code, with a search for lower electronic states, 2 runs (70 to 73 atoms): 40 to 63 s each on 16 vCPUs (AMD EPYC).", "RPBE single point on a slab in our DFT code, with a search for lower electronic states, 2 runs (70 to 73 atoms): 29 to 160 s each on 16 vCPUs (AMD EPYC, Intel Xeon).", "rev-vdW-DF2 force constants of an adsorbate by finite differences in our DFT code (73 atoms): 532 s on 16 vCPUs (Intel Xeon)."]}